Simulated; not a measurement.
{"formula": "CaNi4Sn2", "space_group": "I4/mcm", "property": "dilute substitutional solute", "of": {"solute": "In"}, "method": {"name": "r²SCAN supercell, relaxed in a fixed cell and corrected for its strain", "program": "dft", "known_error": "In pure non-magnetic metals, plain r²SCAN missed 22 measured heats of solution by 0.13 eV on average and up to 0.5, 32 changes of volume by 0.6 Å³ and up to 3.8, with transition metals' the worst, and 18 bindings with a vacancy by 0.07 eV and up to 0.2, and all three heats at saturation were 0.3 to 0.7 eV too high; no compound was checked."}, "notes": ["One atom of In took the place of one of Sn or Ca or Ni in a supercell of 56 atoms that repeats every 10.8 Å, and the atoms were relaxed in the fixed cell. Each of three unlike sites was calculated.", "The values leave out spin–orbit coupling."], "structure": {"cell": {"a": 7.652, "c": 7.774}, "sites": [["Ca", "4a", 0, 0, 0.25], ["Ni", "16l", 0.1388, 0.6388, 0.1645], ["Sn", "8h", 0.341, 0.841, 0]], "relaxed_in": "r²SCAN", "starting_structure": "a calculated one from the Materials Project"}, "values": {"replaces": "Sn", "heat_of_solution_from_its_element_eV": -0.32, "chemical_potential_of_the_replaced_atom_for_that_heat_from_its_element_eV": -0.72, "heat_of_solution_at_saturation_eV": 0.18, "change_of_volume_Å3_per_solute_atom": 0.5}, "ground_state": {"method": "r²SCAN", "program": "dft", "energy_above_hull_meV_per_atom": 0, "magnetic_order": "none"}, "notes_on_the_results": {"notes": ["Its heat of solution on Sn is −0.32 eV, counted from tetragonal In (space group I4/mmm), so dissolving it gives off heat. That is for the growth of the host that favours the solute most, with a chemical potential, counted from the element at 0 K, of −0.72 eV for Sn, in equilibrium with elemental Ni and solid CaSn from the Materials Project. The heat would be 0.37 eV on Ca and 0.90 eV on Ni, in the growth that favours each. So those differences needn't be site preferences. The In prefers the site of Sn to that of Ca by 1.05 eV where the host is grown poorest in Sn, the site of Sn to that of Ca by 0.52 eV where it is poorest in Ca, and the site of Sn to that of Ca by 0.48 eV where it is poorest in Ni. At saturation the heat on Sn is 0.18 eV, with chemical potentials, counted from the elements at 0 K, of −0.44 eV for In and −0.66 eV for Sn, in equilibrium with elemental Ni and solid CaIn₂ from the Materials Project. The higher the heat at saturation, the less dissolves.", "With the In on Sn, relaxing moves the nearest atoms: 8 Ni by 0.02 Å outwards. The In stays on the site, and as nearest neighbours has 8 Ni at 2.55 to 2.64 Å. By the cell's stress and the host's bulk modulus, each atom of In would swell the crystal by 0.5 Å³, or 3% of a mean atom's volume. This state has no moments, and no run started with one on the solute.", "On Ca the In would change the volume by −3.8 Å³, and has 8 Ni at 2.91 Å and 8 Sn at 3.52 Å. On Ni it would change the volume by +15.3 Å³, and has 5 Ni at 2.54 to 2.91 Å and 4 Sn at 2.75 to 2.85 Å.", "No site between the atoms was calculated. Each cell was relaxed again after the In had been pushed 0.3 Å off its place, so that no symmetry could hold it. That gained no more than 0.02 eV. A lower form may still have been missed. Zero-point motion and the entropy of vibrations are left out."]}, "run_times": {"this_property": ["Choice of a supercell: 2 s on 16 vCPUs (AMD EPYC).", "r²SCAN single point, 13 runs: from 45 s (56 atoms, 16 k-points, spin-polarised) to 7.6 min (56 atoms, 200 k-points) on 16 vCPUs (AMD EPYC), summing to 36 min.", "r²SCAN relaxation in a fixed cell, 10 runs (56 atoms, 16 k-points): from 23 s (4 steps) to 2.2 min (9 steps) on 16 vCPUs (AMD EPYC), summing to 9.4 min.", "Together these used 12 vCPU-hours.", "Its runs, timed or not, include those on the perfect crystal, but not any shared ones behind its elements' energies and its competing phases."]}}